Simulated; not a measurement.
{"formula": "BiMgTaO5", "space_group": "P2_1/c", "property": "effective masses", "method": {"name": "r²SCAN without spin–orbit coupling or phonons, as the bare bands' conductivity masses, averaged over each edge's carriers at 300 K", "program": "The DFT code and BoltzTraP2 26.3.1", "known_error": "Without spin–orbit coupling, masses in compounds of Tl, Pb, Bi, Po or At can be far off, and in our tests on two lead chalcogenides were about four times the measured ones or more."}, "notes": ["A carrier's mass is the harmonic mean over directions.", "The distance to the next band is the least at one k-point, among the states within 0.1 eV of the edge.", "Spin–orbit coupling on its heavy atoms can change the masses markedly.", "Coordinates of k are in the reciprocal axes of the conventional cell.", "The remaining notes are on the crystal's structure and ground state.", "With spin–orbit coupling a gap in r²SCAN is usually too narrow, so it needn't be nearer the real one than the gap without."], "caution": "The crystal's structure or ground state is in some doubt; see the notes after the results.", "values": {"electron_mass_mₑ": 1.5, "electron_masses_by_direction_mₑ": {"at 2° from the normal to the bc plane": 0.93, "along b": 1.4, "at 2° from c": 5.0}, "electron_density_of_states_mass_mₑ": 2.0, "effective_density_of_conduction_states_at_300_K_per_cm3": 7.2e+19, "conduction_bottom_at": "Γ", "distance_to_the_next_conduction_band_eV": 0.25, "hole_mass_mₑ": 2.9, "hole_masses_by_direction_mₑ": {"at 10° from c": 2.0, "along b": 2.2, "at 10° from the normal to the bc plane": 14}, "hole_density_of_states_mass_mₑ": 6.1, "effective_density_of_valence_states_at_300_K_per_cm3": 3.8e+20, "valence_top_at": "near k = (0.27, 0, −0.38)", "distance_to_the_next_valence_band_eV": 0.0}, "structure": {"cell": {"a": 5.346, "b": 11.877, "c": 8.242, "beta": 112.66}, "sites": [["Bi", "4e", 0.0598, 0.0937, 0.1671], ["Mg", "4e", 0.4507, 0.0783, 0.8301], ["Ta", "4e", 0.1843, 0.6427, 0.9691], ["O", "4e", 0.1704, 0.1762, 0.6514], ["O", "4e", 0.2208, 0.5632, 0.173], ["O", "4e", 0.2396, 0.0244, 0.9845], ["O", "4e", 0.3041, 0.5601, 0.8182], ["O", "4e", 0.3257, 0.7127, 0.5194]], "relaxed_in": "r²SCAN", "starting_structure": "a calculated one from the Materials Project"}, "ground_state": {"method": "r²SCAN", "program": "dft", "energy_above_hull_meV_per_atom": 90, "magnetic_order": "none"}, "notes_on_the_results": {"notes": ["The remaining notes are on the crystal's structure and ground state.", "Another structure of this formula, one from the Materials Project in space group Pbca, lies 50 meV per atom below the crystal.", "The ground state's band edges weren't searched for again with spin–orbit coupling, so its gap with that may be too wide.", "Without spin–orbit coupling, a wide gap in r²SCAN of an oxide of Bi is typically within about 10% of the measured edge of absorption."]}, "run_times": {"this_property": ["r²SCAN single point with band energies, 6 runs (32 atoms, 24 k-points): from 9 s (bands at 42 k-points) to 3.8 min (bands at 320 k-points) on 16 vCPUs, summing to 8.4 min.", "r²SCAN single point with band energies (32 atoms, 24 k-points, bands at 1 k-point): 22 s on 4 vCPUs (Intel Xeon).", "BoltzTraP2, band interpolation and Boltzmann transport (32 atoms, 8 bands, 638 irreducible k-points): 21 s on 4 vCPUs (AMD EPYC).", "Together these used 2.3 vCPU-hours."]}}